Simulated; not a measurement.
{"formula": "K4Pu3ZrSe8", "space_group": "R-3m", "property": "Bader charges", "method": {"name": "r²SCAN+rVV10, with Bader's analysis of the density", "program": "our DFT code", "known_error": "In our tests on over 100 crystals, our DFT code's and VASP's mean charges of an element differed by 0.01 e in the median, and by about 0.3 e at most, in perchlorates, where our DFT code's match a calculation with all the electrons."}, "notes": ["A Bader charge is not an oxidation state: in a salt it's usually smaller, and in an alloy it also counts how the atoms share the space.", "Our own script averages the atoms' charges, and gives any maximum of the density on a bond between two like atoms of a non-metal or metalloid to those atoms.", "Electrons between the atoms, as in an electride, count as an atom's unless the density has a maximum there.", "The values leave out spin–orbit coupling.", "The remaining notes are on the crystal's structure and ground state.", "A partly filled 5f shell has several states in r²SCAN, and a calculation can end in one that is up to 0.1 eV per atom above the lowest, with another gap and another ranking of the magnetic orders. In our tests, r²SCAN's volumes for metals with moments on plutonium ran from 6% too small to 10% too large.", "The ground state's moments on plutonium are the spins alone, without the orbital moments that spin–orbit coupling brings. The real moments on plutonium, and their order, may be quite different, and in many such metals they vanish.", "DFT can miss strong correlation in the 5f bands of plutonium, so the real states at the Fermi level may be quite different.", "r²SCAN+rVV10 can give a metal moments that are too large, or that the real one lacks, and can choose the wrong order."], "caution": "The crystal's structure or ground state is in some doubt; see the notes after the results.", "structure": {"cell": {"a": 8.433, "c": 22.571}, "sites": [["K", "3a", 0, 0, 0], ["K", "9e", 0.5, 0, 0], ["Pu", "9d", 0.5, 0, 0.5], ["Zr", "3b", 0, 0, 0.5], ["Se", "6c", 0, 0, 0.2386], ["Se", "18h", 0.1564, 0.8436, 0.5684]], "relaxed_in": "r²SCAN+rVV10", "starting_structure": "a calculated one from the Alexandria database"}, "values": {"mean_charges_e": {"K": 0.79, "Pu": 1.66, "Zr": 2.02, "Se": -1.27}, "mean_basin_volumes_Å3": {"K": 21.4, "Pu": 22.1, "Zr": 14.5, "Se": 37.2}}, "ground_state": {"method": "r²SCAN+rVV10", "program": "our DFT code", "energy_above_hull_meV_per_atom": 11, "magnetic_order": "ferromagnetic", "kind_of_order_is_decided_in_this_method": false}, "notes_on_the_results": {"notes": ["The remaining notes are on the crystal's structure and ground state.", "The magnetic order is undecided, since the lowest states are too close to rank with confidence.", "Spin–orbit coupling takes the ground state's density of states at the Fermi level from 0.55 to 0.85 per eV per atom. So large a change may come from a sharp peak, and is then unreliable."]}, "run_times": {"this_property": ["Our DFT code, r²SCAN+rVV10 single point with Bader charges (16 atoms, 8×8×8 k-mesh, spin-polarised): 7.5 min on 16 vCPUs (Intel Xeon)."]}}